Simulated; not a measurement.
{"material": "amorphous SiO₂/largely crystalline HfO₂ with an oxide layer of 75% Ti and 25% C", "family": "dipole layers between amorphous silica and largely crystalline hafnia", "design": {"dopant": "Ti", "codopant": "C", "share": 25}, "added_cations_1e14_per_cm2": {"C": 1.81, "Ti": 5.44}, "method": "Learned potentials made this structure. NEP89 quenched the two films, and PET-MAD relaxed them, and then, with every mass set to 25 u, melted the middle of the stack at 5000 K, held it at 3200 K for 4.5 ps, cooled it to 1400 K in 9 ps and then to 100 K, and relaxed it. r²SCAN at 500 eV (PAW, Γ point, dipole correction) then relaxed it for up to 12 steps, towards 0.12 eV/Å. Atoms tagged 0 stayed where the potentials put them, and those tagged 2 moved as one body. The undoped stacks' and crystalline oxides' values were calculated beforehand in the DFT code, with the same PAW files. A threshold shift is the vacuum step of a blank, which is the same stack with a layer of HfO₂, less this stack's. In trials with C alone, no chain of bonds joined the silica to the hafnia in 12 of 16 cells. The shift of such a cell is that of two separate faces with the oxide between them, and not of a bonded gate stack. About half of the carbon was free CO₂.", "check_against_measurements": "This method missed its check: for six elements, differences between mean shifts were 0.32 V off, where 0.25 was allowed and predicting no change gives 0.44. That supports a large change's direction, and not its size. The other quantities are unchecked. No measured shift was compared for C. Measured with Ti alone, in other stacks: about +0.25 V for 1 nm of its oxide (Maeng et al., Applied Physics Letters 96, 082905, 2010).", "limits": "There is no silicon channel, gate metal or fixed charge, and the layer was put at the interface by hand. The potentials have no explicit long-range electrostatics. PET-MAD's energies favour large dipoles more than r²SCAN's do, so it probably exaggerates differences between layers. The slab's free faces can set its gap. The melt's height is fixed by an assumed volume for each oxide, which the added thickness mostly repeats.", "note": "This is one small glass. Its step scatters from glass to glass by 0.6 to 1.2 V, depending on the layer, so only the mean of many is a prediction. A state's shares are as the DFT code divides it among the atoms, and another division would give other shares.", "zero_of_the_shifts": "The blank only adds HfO₂ to HfO₂, which should shift nothing, yet its vacuum step lies 0.26 ± 0.05 V from that of the stack with no layer, for an unknown cause. So the zero of these shifts is unsure by about that much, and those from the blank were mostly more negative than the measured ones. This layer's mean shift is negative from the blank and positive from the stack with no layer, so the calculation doesn't show which way it moves a threshold.", "threshold_shift_of_all_cells_V": {"mean": -0.143, "standard_error": 0.059, "cells": 124, "mean_from_the_stack_with_no_layer": 0.131}, "r2SCAN": {"vacuum_step_hafnia_less_silica_eV": -1.947, "slab_gap_eV": 3.247, "highest_filled_state_shares": {"O": 0.96, "Si": 0.02, "Hf": 0.01, "Ti": 0.01, "C": 0.0}, "lowest_empty_state_shares": {"O": 0.19, "Si": 0.01, "Hf": 0.02, "Ti": 0.78, "C": 0.0}, "threshold_shift_V": -0.052, "largest_force_left_eV_per_angstrom": 0.681, "dopants": {"C": {"effective_coordination_number": 2.0, "oxygen_bond_angstrom": 1.159, "share_of_its_oxygens_on_Si": 0.0, "share_of_its_oxygens_on_Hf": 0.0}, "Ti": {"effective_coordination_number": 4.83, "oxygen_bond_angstrom": 1.909, "share_of_its_oxygens_on_Si": 0.36, "share_of_its_oxygens_on_Hf": 0.68}}, "Si_O_Si_bridges": 42, "oxygens_on_one_Si": 12, "O_O_bonds": 0}, "HSE06_on_that_structure": {"vacuum_step_hafnia_less_silica_eV": -2.077, "slab_gap_eV": 4.541}, "structure_from_the_learned_potentials": {"cell_angstrom": [10.5, 10.5, 29.0], "elements": "O O O O Si O O Si O O O Si O O Si O O Si O O O O O O O O O O Si O Si O Si O O Si O Si O O O O Si O Si O O Si O O Si Si Si O O Si O O O O O Si Si O Si Si O Si Si Si O O O O O O O O O O O Hf Hf O Hf Hf O O O O O O O O O O O O O Hf O Hf O Hf O O O Hf O O O O Hf O O O O O Hf O Hf O Hf Hf Hf Hf Hf Hf Hf Hf O O O Hf Hf O O Hf O O O Hf O Hf O O O O O Ti O O C Ti Ti O O Ti O Ti O Ti O O O O C O", "tags": "101111010100111100110011010010011000100010010101010101110000000101001001112111112221212111222121222222121211122211112212112111112122122222221112111111111111111111111111", "positions_angstrom": [[1.011, 2.018, 9.737], [8.316, 8.392, 5.362], [3.052, 3.869, 11.078], [0.625, 10.231, 12.385], [10.146, 2.443, 10.527], [8.202, 10.142, 12.341], [6.318, 6.711, 5.184], [4.292, 4.968, 10.892], [1.421, 1.264, 5.438], [4.267, 1.408, 10.431], [6.534, 1.057, 5.863], [5.37, 5.598, 5.876], [4.722, 9.217, 10.246], [4.501, 5.039, 9.309], [2.835, 2.924, 14.253], [9.172, 1.14, 10.502], [9.181, 1.003, 5.504], [1.27, 0.757, 8.735], [3.812, 2.328, 13.062], [6.612, 0.55, 10.245], [0.269, 9.429, 5.638], [5.67, 9.144, 5.67], [9.45, 5.896, 12.52], [3.272, 7.388, 9.105], [2.613, 5.385, 7.479], [6.356, 6.396, 17.967], [7.86, 4.992, 8.04], [8.038, 2.604, 7.22], [5.443, 5.611, 16.846], [3.978, 0.631, 5.639], [2.709, 4.539, 6.094], [9.27, 6.236, 9.886], [3.74, 7.941, 10.571], [3.137, 3.019, 6.392], [5.168, 0.045, 7.936], [8.206, 8.943, 8.263], [1.261, 9.954, 9.704], [0.126, 0.5, 6.021], [1.202, 4.577, 5.502], [2.591, 0.856, 7.808], [10.444, 3.032, 12.018], [9.595, 8.329, 7.684], [6.825, 8.054, 5.945], [4.299, 6.564, 11.355], [2.78, 1.459, 6.307], [5.361, 3.84, 11.501], [8.992, 4.563, 5.7], [10.151, 6.531, 11.216], [10.44, 6.802, 5.71], [2.017, 4.253, 13.808], [10.389, 5.257, 6.183], [1.105, 9.251, 11.178], [3.793, 6.082, 8.319], [10.47, 8.105, 11.159], [9.373, 3.601, 9.723], [4.125, 2.676, 11.504], [3.939, 5.173, 5.207], [8.042, 10.459, 7.697], [7.034, 8.044, 7.574], [0.086, 0.824, 7.634], [4.993, 6.322, 7.276], [9.786, 8.22, 6.069], [7.77, 4.099, 6.69], [8.239, 9.127, 9.86], [9.235, 4.966, 8.909], [5.146, 0.189, 9.643], [6.305, 4.276, 6.032], [5.329, 0.082, 6.313], [8.051, 10.494, 10.755], [7.97, 1.132, 6.585], [10.423, 5.112, 7.817], [2.538, 8.536, 11.462], [8.747, 3.94, 16.48], [10.011, 3.369, 20.083], [5.761, 7.017, 23.762], [4.559, 0.046, 20.173], [9.834, 10.466, 20.143], [7.344, 7.066, 14.01], [9.944, 8.856, 17.993], [10.087, 5.272, 18.33], [8.524, 1.765, 22.0], [1.804, 8.762, 23.388], [4.39, 0.014, 22.289], [2.269, 5.215, 17.919], [9.638, 3.516, 22.289], [8.38, 6.825, 18.632], [5.802, 5.26, 21.806], [4.527, 6.842, 19.935], [2.128, 8.783, 18.149], [1.062, 10.011, 16.065], [8.203, 7.012, 23.814], [2.951, 0.013, 23.813], [3.275, 5.264, 22.001], [2.091, 3.306, 19.597], [0.51, 7.015, 23.76], [5.13, 3.595, 20.23], [5.761, 3.513, 23.764], [0.554, 8.762, 21.803], [2.952, 3.513, 23.816], [1.803, 5.263, 23.388], [8.203, 0.013, 23.812], [7.056, 8.762, 23.39], [7.431, 1.886, 18.477], [1.804, 1.761, 23.388], [9.754, 7.192, 20.13], [0.552, 5.264, 21.802], [1.833, 6.924, 19.803], [3.282, 7.141, 18.18], [7.533, 8.718, 18.294], [3.274, 1.764, 22.0], [8.526, 8.762, 21.999], [8.523, 5.264, 21.998], [0.721, 8.669, 19.676], [7.594, 4.688, 19.256], [1.23, 7.08, 16.225], [1.151, 3.382, 16.697], [8.202, 3.515, 23.816], [5.802, 1.755, 21.806], [0.48, 5.252, 16.447], [0.551, 1.754, 21.804], [0.604, 1.447, 16.034], [1.878, 10.486, 19.975], [7.054, 1.761, 23.39], [5.994, 8.647, 19.671], [3.327, 10.457, 18.539], [1.07, 5.053, 19.715], [0.849, 1.703, 19.61], [8.794, 3.389, 18.374], [4.389, 3.514, 22.292], [5.771, 1.732, 19.674], [2.952, 7.013, 23.814], [5.802, 8.761, 21.806], [7.015, 10.467, 19.988], [9.64, 0.014, 22.287], [7.055, 5.263, 23.39], [3.274, 8.763, 21.999], [0.511, 3.515, 23.758], [4.39, 7.015, 22.29], [5.762, 0.014, 23.762], [0.511, 0.014, 23.76], [4.611, 8.869, 18.199], [8.504, 10.484, 18.676], [9.921, 1.536, 18.019], [9.64, 7.014, 22.287], [10.102, 4.967, 14.655], [4.404, 1.754, 18.203], [6.431, 5.138, 15.665], [4.231, 6.603, 16.487], [5.905, 8.853, 14.319], [5.86, 5.326, 19.705], [3.581, 3.224, 15.747], [6.463, 1.953, 13.953], [7.076, 2.909, 13.809], [9.649, 10.203, 13.514], [0.425, 4.627, 12.807], [2.037, 1.412, 17.776], [7.724, 3.871, 13.661], [8.281, 5.305, 15.322], [1.034, 5.646, 11.367], [0.137, 8.53, 16.191], [4.817, 4.491, 17.903], [3.082, 3.283, 17.502], [7.058, 6.971, 20.201], [9.593, 1.039, 14.74], [8.92, 6.565, 16.48], [1.841, 1.714, 14.585], [6.614, 7.96, 14.172], [9.654, 8.768, 14.642]]}, "structure_after_r2SCAN": {"cell_angstrom": [10.5, 10.5, 29.0], "elements": "O O O O Si O O Si O O O Si O O Si O O Si O O O O O O O O O O Si O Si O Si O O Si O Si O O O O Si O Si O O Si O O Si Si Si O O Si O O O O O Si Si O Si Si O Si Si Si O O O O O O O O O O O Hf Hf O Hf Hf O O O O O O O O O O O O O Hf O Hf O Hf O O O Hf O O O O Hf O O O O O Hf O Hf O Hf Hf Hf Hf Hf Hf Hf Hf O O O Hf Hf O O Hf O O O Hf O Hf O O O O O Ti O O C Ti Ti O O Ti O Ti O Ti O O O O C O", "tags": "101111010100111100110011010010011000100010010101010101110000000101001001112111112221212111222121222222121211122211112212112111112122122222221112111111111111111111111111", "positions_angstrom": [[1.044, 2.027, 9.694], [8.316, 8.392, 5.362], [3.184, 3.873, 11.21], [0.676, 10.191, 12.276], [10.148, 2.39, 10.44], [8.22, 10.043, 12.298], [6.318, 6.711, 5.184], [4.408, 4.982, 10.882], [1.421, 1.264, 5.438], [4.338, 1.45, 10.278], [6.534, 1.057, 5.863], [5.37, 5.598, 5.876], [4.776, 9.221, 10.232], [4.456, 5.009, 9.292], [3.097, 2.636, 14.032], [9.205, 1.076, 10.445], [9.181, 1.003, 5.504], [1.27, 0.757, 8.735], [4.183, 2.18, 12.907], [6.648, 0.529, 10.249], [0.269, 9.429, 5.638], [5.67, 9.144, 5.67], [9.69, 5.699, 12.554], [3.303, 7.391, 9.108], [2.613, 5.385, 7.479], [6.589, 5.779, 17.439], [7.86, 4.992, 8.04], [8.038, 2.604, 7.22], [5.7, 4.97, 16.301], [3.978, 0.631, 5.639], [2.709, 4.539, 6.094], [9.261, 6.188, 9.943], [3.816, 7.938, 10.553], [3.137, 3.019, 6.392], [5.168, 0.045, 7.936], [8.206, 8.943, 8.263], [1.268, 9.915, 9.655], [0.126, 0.5, 6.021], [1.202, 4.577, 5.502], [2.591, 0.856, 7.808], [10.593, 2.911, 11.91], [9.595, 8.329, 7.684], [6.825, 8.054, 5.945], [4.411, 6.575, 11.332], [2.78, 1.459, 6.307], [5.537, 3.845, 11.319], [8.992, 4.563, 5.7], [10.24, 6.431, 11.208], [10.44, 6.802, 5.71], [2.312, 4.092, 13.916], [10.389, 5.257, 6.183], [1.161, 9.183, 11.108], [3.793, 6.082, 8.319], [10.534, 8.018, 11.198], [9.371, 3.575, 9.699], [4.34, 2.672, 11.376], [3.939, 5.173, 5.207], [8.042, 10.459, 7.697], [7.034, 8.044, 7.574], [0.086, 0.824, 7.634], [4.993, 6.322, 7.276], [9.786, 8.22, 6.069], [7.77, 4.099, 6.69], [8.252, 9.08, 9.856], [9.235, 4.966, 8.909], [5.198, 0.181, 9.602], [6.305, 4.276, 6.032], [5.329, 0.082, 6.313], [8.078, 10.447, 10.735], [7.97, 1.132, 6.585], [10.423, 5.112, 7.817], [2.596, 8.505, 11.434], [8.748, 3.164, 15.922], [10.367, 2.728, 19.525], [6.106, 6.297, 23.192], [4.911, -0.65, 19.621], [10.17, 9.768, 19.597], [7.06, 6.831, 13.352], [10.434, 8.459, 17.36], [10.426, 4.6, 17.627], [8.868, 1.046, 21.43], [2.148, 8.043, 22.818], [4.734, -0.706, 21.719], [2.639, 4.591, 17.439], [9.982, 2.796, 21.719], [8.688, 6.004, 18.056], [6.146, 4.54, 21.236], [4.878, 6.137, 19.446], [2.492, 8.098, 17.585], [1.765, 9.474, 15.362], [8.547, 6.292, 23.244], [3.296, -0.706, 23.243], [3.619, 4.544, 21.431], [2.44, 2.673, 19.098], [0.855, 6.296, 23.19], [5.47, 2.866, 19.675], [6.106, 2.793, 23.194], [0.898, 8.042, 21.233], [3.296, 2.793, 23.246], [2.147, 4.543, 22.818], [8.547, -0.707, 23.242], [7.4, 8.042, 22.82], [7.813, 1.196, 17.974], [2.148, 1.041, 22.818], [10.135, 6.453, 19.492], [0.896, 4.544, 21.232], [2.184, 6.276, 19.281], [3.671, 6.479, 17.725], [8.015, 7.961, 17.822], [3.619, 1.045, 21.43], [8.87, 8.043, 21.429], [8.867, 4.545, 21.428], [1.064, 8.015, 19.099], [7.927, 3.984, 18.625], [1.523, 6.501, 15.653], [1.41, 2.7, 16.455], [8.547, 2.795, 23.246], [6.146, 1.036, 21.236], [1.099, 4.576, 15.796], [0.896, 1.035, 21.234], [1.055, 0.824, 15.627], [2.232, 9.786, 19.438], [7.399, 1.042, 22.82], [6.409, 7.908, 19.113], [3.695, 9.758, 18.009], [1.329, 4.437, 19.124], [1.2, 1.032, 19.098], [9.18, 2.683, 17.743], [4.733, 2.795, 21.722], [6.155, 1.011, 19.131], [3.296, 6.293, 23.244], [6.147, 8.041, 21.236], [7.364, 9.74, 19.408], [9.984, -0.706, 21.717], [7.399, 4.543, 22.82], [3.619, 8.044, 21.429], [0.856, 2.796, 23.188], [4.734, 6.296, 21.72], [6.106, -0.705, 23.192], [0.855, -0.706, 23.19], [4.996, 8.169, 17.678], [8.874, 9.805, 18.096], [10.298, 0.866, 17.527], [9.984, 6.294, 21.717], [10.342, 4.238, 14.326], [4.766, 1.082, 17.702], [6.598, 4.509, 15.06], [4.452, 5.911, 15.953], [5.695, 8.612, 13.965], [6.201, 4.608, 19.158], [3.853, 2.646, 15.49], [6.668, 1.066, 14.309], [7.291, 1.912, 13.851], [9.742, 9.813, 13.36], [0.739, 4.431, 12.601], [2.402, 0.727, 17.331], [7.912, 2.767, 13.362], [8.477, 4.605, 14.856], [1.14, 5.569, 11.169], [0.694, 8.094, 15.646], [5.15, 3.866, 17.444], [3.45, 2.627, 17.257], [7.404, 6.206, 19.671], [9.781, 0.468, 14.732], [8.922, 5.887, 15.962], [1.931, 1.529, 14.036], [6.371, 7.717, 13.66], [9.974, 8.264, 14.286]]}, "run_times": ["melt and quench of 2 cells with the learned potential PET-MAD, 64 runs (168 atoms): 2,254 to 6,858 s each on 4 vCPUs (AMD EPYC, Intel Xeon).", "r²SCAN relaxation, 124 runs (168 atoms): 97 to 1,110 s each on 16 vCPUs (AMD EPYC, Intel Xeon).", "HSE06 single point, 4 runs (168 atoms): 434 to 783 s each on 16 vCPUs (AMD EPYC, Intel Xeon)."]}